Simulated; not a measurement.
{"formula": "PdSb", "space_group": "P6_3/mmc", "property": "surface energy and work function", "of": {"face": "(1 0 -1 1)", "termination": "half a plane of Pd, with Sb at 1.25 Å beneath it as cut"}, "method": {"name": "r²SCAN on a slab", "program": "dft", "known_error": "In our r²SCAN tests, work functions were 0.2 eV too low on average and up to 0.7 (37 faces of 16 crystals), and five elements' mean surface energies within 21% of measurement; compounds' are untested."}, "notes": ["The surface stress is rough: in our test on one face of a metal, it went from 0.8 to 1.9 N/m with the mesh and the thickness.", "The cut leaves half of one plane on each side, and a face that ends in a whole plane can have very different values.", "The cut breaks 18.2 Pd–Sb (2.76 Å) and 3.6 Pd–Pd (2.82 Å) bonds per nm², for the two new faces together.", "The slab is bare and stoichiometric. A learned potential (PET-OMat) chose its cut and starting positions, from which r²SCAN relaxed it. A reconstruction may have been missed, and no other thickness was tried.", "The values leave out spin–orbit coupling."], "caution": "Some of these results are doubtful; see the notes after them.", "structure": {"cell": {"a": 4.11, "c": 5.641}, "sites": [["Pd", "2a", 0, 0, 0], ["Sb", "2c", "1/3", "2/3", 0.25]], "relaxed_in": "r²SCAN", "starting_structure": "a measured one from the Crystallography Open Database", "slab": {"atoms": 40, "thickness_A": 15.0, "surface_cell": {"a": 4.11, "b": 13.34, "gamma": 90.0}}}, "values": {"surface_energy_J_per_m2": 0.78, "work_function_eV": 4.71, "tensile_surface_stress_averaged_over_directions_N_per_m": 0.1, "outer_atoms_move_out_from_slab_middle_A": {"Pd": -1.08}}, "ground_state": {"method": "r²SCAN", "program": "dft", "energy_above_hull_meV_per_atom": 0, "magnetic_order": "none"}, "notes_on_the_results": {"notes": ["Relaxing forms new Pd–Pd bonds of 2.98 Å in place of severed ones.", "It moves Pd atoms by up to 1.2 Å, so the values are of a face that has rearranged, and may no longer end as it was cut.", "Another cut of this face gives 0.83 J/m², as the mean of its two sides."]}, "run_times": {"this_property": ["The learned potential PET-OMat, first guess at the structure, which DFT may not use (4 atoms): 10 s on 4 vCPUs (AMD EPYC).", "The learned potential PET-OMat, screening and relaxations of candidate slabs, 3 runs (at most 112 atoms): from 22 s (1 face) to 3.1 min (13 faces) on 16 vCPUs, summing to 4.7 min.", "r²SCAN relaxation in a fixed cell, 5 runs (cell with vacuum): from 7 s (12 atoms, 81 k-points, 4 steps) to 2.2 min (40 atoms, 27 k-points, 7 steps) on 16 vCPUs, summing to 3.9 min.", "r²SCAN single point, 6 runs: from 10 s (8 atoms, 1,344 k-points) to 55 s (40 atoms, 70 k-points, cell with vacuum) on 16 vCPUs (AMD EPYC), summing to 3.0 min.", "r²SCAN single point, 4 runs: from 15 s (4 atoms, 2,352 k-points) to 2.8 min (8 atoms, 1,540 k-points) on 4 vCPUs (Intel Xeon), summing to 5.1 min.", "Together these used 3.4 vCPU-hours.", "These runs were for 5 cuts of its faces together."]}}